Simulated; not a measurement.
{"formula": "CuAlBr4", "space_group": "P-42c", "property": "point defect", "of": {"defect": "Se on Br's site"}, "method": {"name": "r²SCAN+rVV10 supercell at one k-point, searched from several starting structures in PBEsol, corrected for its size, and set against HSE06's band edges", "program": "VASP 6.6.1, with our DFT code for the band edges and the permittivity, and pydefect 0.10.1 for the correction", "known_error": "Twenty-four acceptors' levels were 0.26 eV from measured ones on average, and mostly too deep; formation energies were 0.5 eV off for Schottky and Frenkel pairs, nearly all in halides, and a like calculation of neutral oxygen vacancies was 0.8 eV off."}, "notes": ["Charges from +1 to −1 were calculated, in a supercell of 48 atoms whose images lie 11.2 Å apart. There, at one mean-value k-point, away from Γ, VASP relaxed eight defect structures with PBEsol, and then, with r²SCAN+rVV10, the best at each charge that the defect held. A relaxation stops, often at its first step in the second functional, once it is predicted to gain under 4 meV more in the first or 8 meV in the second, and that gain is counted. One that runs out of steps may have up to 50 meV left. The size correction (after Kumagai and Oba) uses a static permittivity of 4.6 to 5.6 by axis.", "The remaining notes are on the crystal's structure and ground state.", "r²SCAN+rVV10 puts Cu's and Ag's filled d levels too high, so such a compound's gap is typically 1 to 2 eV too narrow, and can close."], "caution": "Some of these results are doubtful; see the notes after them.", "structure": {"cell": {"a": 5.617, "c": 10.573}, "sites": [["Cu", "2e", 0, 0, 0], ["Al", "2b", 0.5, 0, 0.25], ["Br", "8n", 0.2479, 0.265, 0.6267]], "relaxed_in": "r²SCAN+rVV10", "starting_structure": "a measured one from the Crystallography Open Database"}, "values": {"host_band_gap_eV": 3.99, "stable_charges": [0, -1], "further_charges_may_be_stable": true, "transition_levels": [{"charges": "0/-1", "above_valence_band_eV": 1.88, "below_conduction_band_eV": 2.11}], "formation_energy_with_fermi_level_at_valence_band_top_eV": {"0": 1.06, "-1": 2.93}, "formation_energy_with_fermi_level_in_mid_gap_eV": 0.94, "growth_for_these_energies": {"chemical_potentials_from_elements_at_0_K_eV": {"Se": -0.46, "Br": -0.79}, "in_equilibrium_with": ["elemental Cu", "solid AlBr₃ (structure by analogy)", "solid Cu₃Se₂ from the Materials Project"]}, "unpaired_electrons": {"0": 1, "-1": 0}, "capture_of_a_carrier": {"charge_before": 0, "captures": "electron", "zero_phonon_line_eV": 2.11, "relaxation_energy_eV": 0.26, "mean_phonon_energy_meV": 43, "huang_rhys_factor": 6.0, "classical_barrier_to_nonradiative_capture_eV": 3.33, "emission_peak_if_radiative_eV": 1.85, "emission_width_at_300_K_eV": 0.3}}, "ground_state": {"method": "r²SCAN+rVV10", "program": "our DFT code", "energy_above_hull_meV_per_atom": 0, "magnetic_order": "none"}, "notes_on_the_results": {"notes": ["Aligned by the mean electrostatic potential, HSE06's valence-band top lies 1.06 eV below r²SCAN+rVV10's, and its conduction-band bottom 0.22 eV above r²SCAN+rVV10's, whose gap is 2.70 eV with the supercell's settings. Unless it is said below, a deep level stays put while those edges move, so its depth changes by that edge's shift.", "At a charge of −1, it has 1 Al at 2.25 Å and 1 Cu at 2.29 Å, where Br had 1 Al at 2.32 Å and 1 Cu at 2.44 Å, and lies 0.3 Å off the site. At a charge of 0, with one unpaired electron and 76% of the atoms' spin on one Se and one Cu, it has 1 Cu at 2.27 Å and 1 Al at 2.34 Å, where Br had 1 Al at 2.32 Å and 1 Cu at 2.44 Å.", "By these energies the crystal can't form from Br₂ at 1000 K and 1 bar (−1.08 eV for Br), so the growth that needs the least of that gas is taken, whether or not it is the best.", "At a charge of 0 the defect can capture an electron from the conduction-band bottom, which frees 2.11 eV. The atoms then move, by 2.2 amu^½ Å in mass-weighted distance, and give 0.26 eV to phonons, so the emission peaks at 1.85 eV. Of that relaxation, 0.13 eV is the correction for the cell's size, mostly for the ions' polarisation beyond it. The motion and its forces are only those within the cell. By the forces that set off that motion, the phonons' mean energy is 43 meV, and so the Huang–Rhys factor is 6.0. That makes the band 0.25 eV wide at half its height in the cold, and 0.30 eV at 300 K. The two states' parabolas cross 3.3 eV up, which is the classical barrier to capture without light. Any error in HSE06's gap passes into these energies. Stiff modes rule the phonons' mean energy, so the Huang–Rhys factor is a lower bound. In our tests in GaN, this method's emission peaks were 0.15 to 0.9 eV too low.", "A second hole may bond this Se to a neighbouring anion, and the search began from few such forms, if any. In our runs most acceptors of this kind with so deep a level also had a stable positive charge, so one may have been missed here, with its level.", "With the Fermi level at the valence-band top, the formation energy is 2.73 eV at a charge of +1. By these runs that charge is never stable, and in a larger cell the defect may not keep it.", "With the Fermi level less than 1.05 eV below the conduction-band bottom its energy is below zero, so it would form until it had pushed the Fermi level back.", "Only the nearest neighbours are listed, so longer bonds may be left out. HSE06 often makes so wide a gap too narrow, by a few tenths of an eV or, in the widest, by over 2 eV, so levels may lie further from one edge or both than is given, and one just inside the true gap may be missed. The edges' error also passes into the formation energies of charged states, and of those with a shallow or localised carrier."]}, "run_times": {"this_property": ["Our DFT code, r²SCAN single point, 2 runs (12 atoms): 8 s (36 k-points) and 15 s (128 k-points) on 4 vCPUs (AMD EPYC).", "Our DFT code, r²SCAN single point with band energies, 3 runs (12 atoms): from 6 s (36 k-points, bands at 6 k-points) to 17 s (36 k-points, bands at 43 k-points) on 4 vCPUs (AMD EPYC), summing to 37 s.", "Our DFT code, HSE06 single point with band energies (12 atoms, 32 k-points, bands at 1 k-point): 52 s on 16 vCPUs (AMD EPYC).", "Our DFT code, r²SCAN DFPT Γ-point phonons, permittivity and Born charges with their ground state (12 atoms, 75 k-points, further k-points of its own for the field's response): 38 s on 16 vCPUs (AMD EPYC).", "pydefect, finite-size charge corrections, 10 runs: 1 to 2 s each on 4 vCPUs (AMD EPYC), summing to 17 s.", "Its runs, timed or not, include those on the perfect crystal, and any on an element, but not those behind its hull of competing phases."]}}